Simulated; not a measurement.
{"formula": "K4LiNp3O12", "space_group": "I4/mmm", "property": "Bader charges", "method": {"name": "r²SCAN+U (U = 1 eV on Np), with Bader's analysis of the density", "program": "our DFT code", "known_error": "In our tests on over 100 crystals, our DFT code's and VASP's mean charges of an element differed by 0.01 e in the median, and by about 0.3 e at most, in perchlorates, where our DFT code's match a calculation with all the electrons."}, "notes": ["Sites are numbered by element in the order of the structure's list, and are given only where an element's atoms differ by 0.05 e or more.", "A Bader charge is not an oxidation state: in a salt it's usually smaller, and in an alloy it also counts how the atoms share the space.", "Our own script averages the atoms' charges, and gives any maximum of the density on a bond between two like atoms of a non-metal or metalloid to those atoms.", "The values leave out spin–orbit coupling.", "The remaining notes are on the crystal's structure and ground state.", "The ground state's moments on neptunium are the spins alone, without the orbital moments that spin–orbit coupling brings. The real moments on neptunium, and their order, may be quite different, or they may vanish.", "With spin–orbit coupling a gap in r²SCAN+U is usually too narrow, so it needn't be nearer the real one than the gap without.", "r²SCAN+U can choose the wrong magnetic order, or give one to a crystal that really has none.", "With a U, an order of the f orbitals can distort a crystal far more than it really does."], "values": {"mean_charges_e": {"K": 0.87, "Li": 0.94, "Np": 2.86, "O": -1.08}, "charges_of_unlike_sites_e": {"Np1": 2.94, "Np2": 2.82, "O1": -1.15, "O2": -0.99, "O3": -1.05, "O4": -1.12}, "mean_basin_volumes_Å3": {"K": 18.5, "Li": 4.1, "Np": 13.6, "O": 15.7}}, "structure": {"cell": {"a": 8.508, "c": 8.501}, "sites": [["K", "8f", 0.25, 0.25, 0.25], ["Li", "2a", 0, 0, 0], ["Np", "2b", 0, 0, 0.5], ["Np", "4c", 0, 0.5, 0], ["O", "4d", 0, 0.5, 0.25], ["O", "4e", 0, 0, 0.2789], ["O", "8i", 0.2787, 0, 0], ["O", "8j", 0.2566, 0.5, 0]], "relaxed_in": "r²SCAN+U (U = 1 eV on Np)", "starting_structure": "a calculated one from the Alexandria database"}, "ground_state": {"method": "r²SCAN+U", "program": "our DFT code", "energy_above_hull_meV_per_atom": 10, "magnetic_order": "antiferromagnetic"}, "notes_on_the_results": {"notes": ["The remaining notes are on the crystal's structure and ground state.", "The crystal's relaxation began in space group Im-3m with 20 atoms in the primitive cell, and didn't keep that symmetry."]}, "run_times": {"this_property": ["Our DFT code, r²SCAN+U single point with Bader charges (20 atoms, 5×5×5 k-mesh, spin-polarised): 55 s on 16 vCPUs (Intel Xeon)."]}}